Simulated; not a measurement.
{"formula": "AlTi2O5", "space_group": "Cmcm", "property": "relaxed structure and formation energy", "method": {"name": "r²SCAN+U (U = 1.4 eV on Ti)", "program": "dft", "known_error": "On oxides and halides with a U in our tests, it missed measured formation enthalpies by 0.03 eV per atom and volumes by 1% on average. Its competing phases and elements may have used any of our builds. Put on one zero, their energies agreed within 0.13 meV per atom in nine of ten, but about one magnetic run in fifty ended in another state."}, "notes": ["A learned potential took the relaxation's first steps, and DFT finished it. No distortion of lower symmetry was looked for, except any that an order of spins or orbitals brings, so the crystal may be unstable against one.", "The hull is built from a list of measured and predicted phases of these elements, in the same method. Most of those were relaxed by a learned potential and then loosely by DFT, which in a few left the potential's cell as it was.", "The energies of the metals with a U, and of O₂, F₂ and Cl₂, each have a shift that is fitted to measured formation enthalpies.", "A label such as O1 counts that element's sites, in the structure's order.", "The formation energy is relative to fcc Al, Ti's fitted energy and O₂'s fitted energy.", "Our list of phases has no other structure of this formula, so none was compared.", "In our tests on six oxides and oxyhalides of Ti or V with one d electron, the gap in r²SCAN with a U was 0.1 to 0.7 eV too narrow in three, but about 0.8 too wide in the three whose measured gaps are only 0.1 to 0.2 eV.", "r²SCAN+U can choose the wrong magnetic order, or give one to a crystal that really has none.", "A U can give moments to a compound with one d electron that really has none, as it does the metal SrVO₃, and VO₂, whose ions really pair."], "caution": "Some of these results are doubtful; see the notes after them.", "structure": {"cell": {"a": 3.713, "b": 9.852, "c": 9.542}, "sites": [["Al", "4c", 0, 0.1889, 0.25], ["Ti", "8f", 0, 0.1312, 0.5737], ["O", "4c", 0, 0.7397, 0.25], ["O", "8f", 0, 0.0558, 0.1165], ["O", "8f", 0, 0.3128, 0.085]], "relaxed_in": "r²SCAN+U (U = 1.4 eV on Ti)", "before_relaxation": {"source": "a calculated one from the Alexandria database", "space_group": "Cmcm", "cell": {"a": 3.745, "b": 9.791, "c": 9.721}, "sites": [["Al", "4c", 0, 0.1915, 0.25], ["Ti", "8f", 0, 0.132, 0.5689], ["O", "4c", 0, 0.7417, 0.25], ["O", "8f", 0, 0.0537, 0.1181], ["O", "8f", 0, 0.3124, 0.0856]]}}, "values": {"formation_energy_eV_per_atom": -3.254, "energy_above_hull_meV_per_atom": 37, "band_gap_eV": 0.19, "gap_is_direct": false, "least_direct_gap_eV": 0.35, "density_g_per_cm3": 3.86, "volume_Å3_per_atom": 10.91, "magnetic_order": "ferromagnetic", "kind_of_order_is_decided_in_this_method": false, "net_moment_μB_per_formula_unit": 1.0, "dimensions_of_bonding": 3, "is_polar": false, "nearest_neighbours_Å": {"Al–O": 1.83, "Ti–O": 1.89}, "neighbours": {"Al": "6 O (2 at 1.83, 2 at 1.92 and 2 at 1.99 Å) [AlO₆ octahedron, angles 81 to 104°]", "Ti": "6 O at 1.89 to 2.34 Å", "O1": "2 Al at 1.92 Å and 2 Ti at 2.11 Å", "O2": "1 Al at 1.83 Å and 2 Ti at 1.89 and 1.96 Å", "O3": "3 Ti (2 at 1.94 and 1 at 2.34 Å) and 1 Al at 1.99 Å"}, "shortest_distances_of_other_pairs_Å": {"Ti–Ti": 2.94, "Al–Ti": 3.07, "Al–Al": 3.71}, "lowest_mixture_of_other_formulas": [{"formula": "Ti3O5", "space_group": "Cmc2_1", "share_of_atoms": 0.5, "formation_energy_eV_per_atom": -3.22, "structure_is_from": "our own calculations"}, {"formula": "Al2O3", "space_group": "R-3c", "share_of_atoms": 0.312, "formation_energy_eV_per_atom": -3.397, "structure_is_from": "the Materials Project"}, {"formula": "TiO2", "space_group": "I4_1/amd", "share_of_atoms": 0.188, "formation_energy_eV_per_atom": -3.301, "structure_is_from": "the Materials Project"}], "energy_above_that_mixture_meV_per_atom": 37}, "notes_on_the_results": {"notes": ["Through its 6 O, Al shares edges with 6 Ti, and corners with 2 Al (Al–O–Al 150°) and 2 Ti. Through its 6 O, Ti shares edges with 3 Al and 3 Ti, and corners with 1 Al and 3 Ti (Ti–O–Ti 106 to 146°).", "The Ti₃O₅ in the mixture lies 24 meV per atom below a measured form, which is in space group C2/m (COD 2310725).", "The TiO₂ in the mixture lies 8 meV per atom below its usual form, which is in space group P4_2/mnm (COD 9001681).", "The relaxed crystal is itself among the listed phases, one from Alexandria.", "The magnetic order is undecided, since the lowest states are too close to rank with confidence.", "Occupations of the d shells' natural orbitals, out of 1 for each spin, with U = 1.4 eV on Ti: Ti, majority 0.57, 0.27, 0.24, 0.17, 0.13 and minority 0.25, 0.23, 0.16, 0.12, 0.10.", "The electrons with a U may settle in several states, and this is the lowest that a search found in this cell.", "The band gap is indirect, from Γ to the zone-boundary point k = (0, 1, 0). Both edges of the gap belong to the majority spin. The least direct gap within one spin lies at a point near k = (0.13, 0, 0). Here k is in the reciprocal axes of the conventional cell."]}, "run_times": {"relaxation_and_ground_state": ["The learned potential PET-MAD, first guess at the structure, which DFT may not use (16 atoms): 14 s on 4 vCPUs (AMD EPYC).", "r²SCAN+U single point, 8 runs (16 atoms): from 6 s (30 k-points, spin-polarised, light settings) to 27 s (108 k-points, spin-polarised, light settings) on 4 vCPUs (AMD EPYC), summing to 1.8 min.", "r²SCAN+U single point, 11 runs (spin-polarised): from 8 s (16 atoms, 108 k-points, light settings) to 18 s (64 atoms, 36 k-points, light settings) on 16 vCPUs (AMD EPYC), summing to 2.1 min.", "r²SCAN+U search for the lowest filling of the orbitals, 2 runs (16 atoms, 24 k-points, spin-polarised, light settings): 7 s to 2.5 min each on 4 vCPUs (AMD EPYC).", "r²SCAN+U relaxation, 2 runs (spin-polarised): 25 s (16 atoms, 240 k-points, 7 steps) and 25 s (32 atoms, 72 k-points, 6 steps) on 16 vCPUs (AMD EPYC).", "r²SCAN+U single point (16 atoms, 108 k-points, spin-polarised, light settings): 60 s on 4 vCPUs (AMD EPYC).", "r²SCAN+U single point, 3 runs (spin-polarised, light settings): from 21 s (32 atoms, 72 k-points) to 41 s (16 atoms, 108 k-points) on 16 vCPUs (AMD EPYC), summing to 87 s.", "r²SCAN+U single point with band energies, 2 runs (16 atoms, 240 k-points, spin-polarised): 16 s (bands at 12 k-points) and 18 s (bands at 124 k-points) on 16 vCPUs (AMD EPYC).", "Together these used 1.7 vCPU-hours."]}}